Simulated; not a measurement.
{"property": "migration barrier, by several methods", "host": "Al2O3", "host_structure": "corundum", "defect": "interstitial C", "charge": 4, "unpaired_electrons": 0, "definition": "The highest point of the lowest path that was found on which the guest can travel without end in at least one direction, counted from the defect's lowest form (a form is a relaxed local minimum), at a fixed charge and spin. As for diffusion in equilibrium, the path needn't pass through that form, though a guest that starts there has to get out of it first. The guest may take a host atom's site while that atom stays beside it (within 3.3 Å for the lowest form, unless the path has a lower one, and about 4.7 Å on the way, or 0.3 Å more in the larger cell). It leaves out the energy to form the defect, and any trapping at others. That path is r²SCAN's, for travel in all three dimensions. A rough first look in r²SCAN tried the charges +4, +2, 0 and −2. This one was taken as the lowest of those over part of the gap. It needn't be the stable one at a given Fermi level.", "in_every_method": "The structures are r²SCAN's, in fixed supercells on the host's r²SCAN lattice, and the other methods' values are at those. A method shares the doubts of those that it builds on. There is no zero-point, thermal or spin–orbit term, and the two functionals have no added dispersion term. The values are for supercells with no spin polarisation, and a state with opposite moments on two parts of the defect can be lower. A charged cell has a uniform background, and no correction, which would nearly cancel in a barrier.", "check_against_measurements": "The only measured barriers of interstitials in oxides were of H, Li and He in TiO₂, SnO₂ and In₂O₃. The methods agreed far better with each other than with those. The search can miss a lower form or path, which no later method would mend, and a measured barrier can include trapping or be along a harder direction.", "methods": [{"method": "r²SCAN", "program": "dft", "how": "Plane-wave PAW DFT, on the host's r²SCAN lattice, with the supercell fixed and all atoms free. Forms were relaxed from many starts and joined by climbing-image elastic bands, in r²SCAN at 420 eV, in 80 sites with one mean-value k-point. The search then went on from its low forms and hops in 270 sites with the Γ point. In all it took 136 relaxations and 127 bands in r²SCAN. r²SCAN's barrier is from single points on the deciding structures, at 520 eV with one mean-value k-point. Those runs were made earlier, and aren't among the times below.", "known_error": "It missed 5 measured barriers in oxides by 0.42 eV on average (at worst 1.16 too low).", "doubts": ["Some of these results are doubtful; see the notes after them."], "barrier_eV": 4.06, "notes_on_the_results": {"doubts": ["r²SCAN's barrier changed by +0.65 eV from the smaller supercell to the larger, so it may not be converged in the cell's size."]}}, {"method": "HSE06", "program": "dft", "how": "r²SCAN's value, plus the change from r²SCAN to HSE06 in self-consistent single points, in 80 sites at 520 eV with one mean-value k-point.", "known_error": "It missed 5 measured barriers in oxides by 0.44 eV on average (at worst 1.17 too low).", "doubts": ["Some of these results are doubtful; see the notes after them."], "barrier_eV": 4.1, "notes_on_the_results": {"doubts": ["r²SCAN's value in the smaller cell, where this and the later corrections are taken, differs from the larger cell's by 0.65 eV."]}}, {"method": "RPA+ on r²SCAN's orbitals", "program": "dft", "how": "r²SCAN's value, plus the change from r²SCAN to exact exchange with random-phase correlation and a local short-range correction, evaluated once on r²SCAN's orbitals. That is for the whole cell of 80 sites at 500 eV, without the cores' correlation, at the one k-point (½, ½, 0).", "known_error": "It missed 5 measured barriers in oxides by 0.47 eV on average (at worst 1.16 too low). Another k-point moved its change by up to 0.24 eV in a test with a small gap, and by 0.03 or less in four others.", "barrier_eV": 4.12, "each_run_with_its_scf": ["6.2 minutes on 32 vCPUs, with 14 GiB", "6.6 minutes on 32 vCPUs, with 14 GiB"]}, {"method": "RPA+ on HSE06's orbitals", "program": "dft", "how": "HSE06's value, plus the change from HSE06 to exact exchange with random-phase correlation and a local short-range correction, evaluated once on HSE06's orbitals. That is for the whole cell of 80 sites at 500 eV, without the cores' correlation, at the one k-point (½, ½, 0).", "known_error": "It missed 5 measured barriers in oxides by 0.47 eV on average (at worst 1.16 too low). Other k-points moved its change by up to 0.05 eV in five hops in Si and Ge.", "barrier_eV": 4.11, "each_run_with_its_scf": ["6.0 minutes on 32 vCPUs, with 19 GiB", "6.8 minutes on 32 vCPUs, with 19 GiB"]}, {"method": "CCSD(T) embedded in RPA+", "program": "dft", "how": "The value in RPA+ on HSE06's orbitals, plus the change when coupled cluster with singles, doubles and perturbative triples replaces it for 80 electrons on and around 1 C, 2 Al and 10 O, in the same cell and at the same k-point. It keeps about 8 to 11 virtual natural orbitals for each occupied one, with an MP2 correction for more. The rest of the crystal stays in RPA+.", "known_error": "It missed 5 measured barriers in oxides by 0.46 eV on average (at worst 1.13 too low). A larger region or more virtual orbitals moved it by up to 0.03 eV in five simple closed-shell hops.", "barrier_eV": 4.1, "each_run_with_its_scf_and_rpa": ["51.1 minutes on 60 vCPUs, with 44 GiB", "40.5 minutes on 60 vCPUs, with 44 GiB"]}], "warnings_in_those_runs": {"correlation_precision": "With these settings, the correlated method runs partly below double precision."}, "structures": {"about": "r²SCAN's places in the smaller cell, in Å, of the atoms near the change, at the minimum and then at the saddle, where like atoms are paired by nearness. The saddle needn't lie beside the minimum, so the arrows needn't show a single hop, and an atom's periodic image may be nearer to the guest than the place that is shown. A star marks CCSD(T)'s region.", "unit_cell_ang": [[4.759, 0.0, 0.0], [-2.379, 4.121, 0.0], [0.0, 0.0, 12.995]], "supercell_ang": [[4.759, 8.242, 0.0], [-4.759, 8.242, 0.0], [0.0, -5.495, 8.663]], "atoms": ["C* 0.00 0.00 0.00 → -1.68 -1.21 -1.19", "Al* 0.00 0.00 2.91 → 0.02 0.08 1.42", "Al* 0.00 0.00 -2.91 → 0.29 0.10 -1.34", "O* -0.65 -1.12 0.00 → -0.87 -1.38 -0.14", "O* 1.29 0.00 0.00 → 1.49 -0.01 0.01", "O* -0.65 1.12 0.00 → -0.68 1.20 -0.02", "O* -1.46 -2.71 -2.19 → -1.79 -2.34 -1.89", "O* -1.66 0.11 -2.23 → -1.50 -0.17 -2.01", "O* 0.92 1.38 -2.23 → 0.99 1.44 -2.19", "O* 0.74 1.49 2.23 → 0.73 1.53 2.17", "O* 0.93 -1.38 2.23 → 0.86 -1.39 2.09", "O* 0.74 -1.49 -2.23 → 0.72 -1.52 -2.14", "O* -1.66 -0.11 2.23 → -1.66 -0.14 2.13", "O -3.29 0.00 0.00 → -3.02 -0.27 -0.25", "O -0.68 1.38 -4.27 → -0.75 1.45 -4.30", "O 1.54 0.10 4.28 → 1.58 0.10 4.26", "O 1.54 -0.10 -4.28 → 1.64 -0.12 -4.32", "O -0.68 -1.38 4.28 → -0.73 -1.51 4.34", "O -0.86 1.28 4.28 → -0.93 1.38 4.31", "O -0.86 -1.28 -4.28 → -0.96 -1.40 -4.32", "Al -2.45 -1.37 -2.98 → -2.57 -1.37 -3.30", "Al -2.40 -1.32 0.91 → -2.51 -1.47 1.05", "Al 0.00 0.00 -5.42 → 0.00 0.00 -5.16", "Al 0.00 0.00 5.42 → -0.05 -0.01 5.16", "Al 0.05 -2.74 -0.91 → 0.18 -2.90 -0.81", "O -3.07 -2.82 0.03 → -3.16 -2.91 0.09", "Al 2.34 1.41 -0.91 → 2.50 1.39 -0.83", "O -4.05 -1.48 -2.12 → -4.09 -1.47 -2.26", "Al 0.05 2.74 0.91 → 0.00 2.76 0.84", "Al -2.40 1.32 -0.91 → -2.34 1.44 -0.82", "Al 0.04 -2.81 2.98 → 0.01 -2.76 3.00", "Al 0.04 2.81 -2.98 → 0.03 2.76 -3.03", "Al -2.45 1.37 2.98 → -2.37 1.38 2.99", "Al 2.41 -1.44 -2.98 → 2.42 -1.36 -3.02", "Al 2.41 1.44 2.98 → 2.38 1.39 2.90", "Al 2.34 -1.41 0.91 → 2.40 -1.39 0.85", "Al 2.42 1.41 -3.51 → 2.38 1.39 -3.52", "Al -2.43 -1.39 3.51 → -2.35 -1.35 3.55", "Al -2.43 1.39 -3.51 → -2.44 1.51 -3.61", "Al 2.42 -1.41 3.51 → 2.36 -1.38 3.49", "Al 0.02 2.80 3.51 → -0.03 2.78 3.48", "Al 0.02 -2.80 -3.51 → 0.11 -2.72 -3.61", "O 3.08 0.09 -2.19 → 3.11 0.13 -2.16", "Al -2.35 -4.09 -1.31 → -2.47 -4.20 -1.20", "O -1.46 2.71 2.19 → -1.45 2.74 2.15", "O 3.08 -0.09 2.19 → 3.05 -0.12 2.16", "O -1.62 -2.62 2.19 → -1.68 -2.66 2.21", "O -1.62 2.62 -2.19 → -1.63 2.56 -2.18", "O -0.91 -4.07 -0.03 → -0.92 -4.10 -0.02", "O 1.64 -2.85 0.00 → 1.72 -2.88 0.02", "O 1.64 2.85 0.00 → 1.68 2.81 0.05", "Al -4.80 0.01 -1.31 → -4.75 -0.03 -1.38"]}, "run_times": ["r²SCAN single point, in the DFT code, 2 runs (81 atoms): 6 to 8 s each on 16 vCPUs (AMD EPYC).", "HSE06 single point, in the DFT code, 2 runs (81 atoms): 19 to 21 s each on 16 vCPUs (AMD EPYC).", "RPA+ single point on r²SCAN's orbitals, in the DFT code, 2 runs (81 atoms): 377 to 395 s each on 32 vCPUs (AMD EPYC).", "RPA+ single point on HSE06's orbitals, in the DFT code, 2 runs (81 atoms): 362 to 412 s each on 32 vCPUs (AMD EPYC).", "CCSD(T) within RPA+ single point on HSE06's orbitals, in the DFT code, 2 runs (81 atoms): 2,433 to 3,067 s each on 60 vCPUs (AMD EPYC, Intel Xeon)."]}